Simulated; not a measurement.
{"formula": "Cs2SbBr5", "space_group": "I4mm", "property": "Bader charges", "method": {"name": "r²SCAN+rVV10, with Bader's analysis of the density", "program": "our DFT code", "known_error": "In our tests on over 100 crystals, our DFT code's and VASP's mean charges of an element differed by 0.01 e in the median, and by about 0.3 e at most, in perchlorates, where our DFT code's match a calculation with all the electrons."}, "notes": ["Sites are numbered by element in the order of the structure's list, and are given only where an element's atoms differ by 0.05 e or more.", "A Bader charge is not an oxidation state: in a salt it's usually smaller, and in an alloy it also counts how the atoms share the space.", "Our own script averages the atoms' charges, and gives any maximum of the density on a bond between two like atoms of a non-metal or metalloid to those atoms.", "The values leave out spin–orbit coupling.", "The remaining notes are on the crystal's structure and ground state.", "The gap of a halide in r²SCAN+rVV10 is typically 25 to 35% too narrow, by our tests."], "structure": {"cell": {"a": 8.024, "c": 9.721}, "sites": [["Cs", "4b", 0, 0.5, 0], ["Sb", "2a", 0, 0, 0.2574], ["Br", "2a", 0, 0, 0.9972], ["Br", "8c", 0.2459, 0.2459, 0.2488]], "relaxed_in": "r²SCAN+rVV10", "starting_structure": "a calculated one from the Alexandria database"}, "values": {"mean_charges_e": {"Cs": 0.85, "Sb": 1.36, "Br": -0.61}, "charges_of_unlike_sites_e": {"Br1": -0.48, "Br2": -0.65}, "mean_basin_volumes_Å3": {"Cs": 38.5, "Sb": 24.6, "Br": 39.4}}, "ground_state": {"method": "r²SCAN+rVV10", "program": "our DFT code", "energy_above_hull_meV_per_atom": 27, "magnetic_order": "none"}, "notes_on_the_results": {"notes": ["The basins leave out 5% of the cell, where the density is under 0.001 electrons per bohr³."]}, "run_times": {"this_property": ["Our DFT code, r²SCAN+rVV10 single point with Bader charges (8 atoms, 5×5×5 k-mesh): 26 s on 4 vCPUs (Intel Xeon)."]}}